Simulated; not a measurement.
{"formula": "Mg2Cu2Ga3", "space_group": "C2/m", "property": "orbital make-up of the electronic states", "method": {"name": "r²SCAN, with Löwdin's projections of the states", "program": "our DFT code", "known_error": "In our tests on 61 crystals, our DFT code and VASP agreed within 0.05 eV on a centre and 1 point on a share nine times in ten, but another choice of orbitals often changes a share by 10 to 60% of itself, and typically moves a centre by 0.1 eV, or by 0.3 for an early metal's d and 0.7 for a metal's p."}, "notes": ["Our DFT code projects the states on free atoms' orbitals, made orthogonal by Löwdin's method, and our own script averages over energy, so counts and shares are approximate.", "A shell's centre is the mean energy of the middle 80% of its filled states, over all its element's atoms, and its marks are the means around their 10% and 90% points. Its count includes its share of the bonds, so a formally empty shell has one too.", "Energies are from the Fermi level, and states are counted down to −12 eV, or −17 for Ga 4s and Ga 4p. A shell may have gaps between its marks, so its centre is a mean and needn't be a level. Weight in a distant band can pull a mark far out, and the centre too.", "Densities of states are of both spins, and are converged to about 5%, except beside narrow peaks and in dips. Those at the Fermi level are averaged over about 0.1 eV, so beside a steep edge they take in its tail.", "The rest of the states lies in shells that aren't named, such as most elements' outer s, or in no orbital, as between the atoms. Most metals' empty p shells aren't projected on, so their neighbours' counts and shares take in part of that weight."], "structure": {"cell": {"a": 9.453, "b": 4.035, "c": 6.556, "beta": 115.99}, "sites": [["Mg", "4i", 0.348, 0, 0.2126], ["Cu", "4i", 0.3702, 0, 0.7998], ["Ga", "2a", 0, 0, 0], ["Ga", "4i", 0.1242, 0, 0.4502]], "relaxed_in": "r²SCAN", "starting_structure": "a calculated one from the Alexandria database"}, "values": {"filled_shells": {"Cu 3d": {"electrons_per_atom": 9.7, "centre_eV": -3.93, "lower_mark_eV": -4.8, "upper_mark_eV": -3.0}, "Ga 4s": {"electrons_per_atom": 1.3, "centre_eV": -6.81, "lower_mark_eV": -10.1, "upper_mark_eV": -1.8}, "Ga 4p": {"electrons_per_atom": 2.8, "centre_eV": -3.74, "lower_mark_eV": -8.0, "upper_mark_eV": -0.8}}, "states_at_the_fermi_level_per_eV_per_atom": 0.24, "mean_states_per_eV_per_atom_in_ranges_from_the_fermi_level": {"−1.5 to 0 eV": 0.29, "−0.3 to 0 eV": 0.26, "0 to 0.3 eV": 0.25, "0 to 1.5 eV": 0.27}, "shares_at_the_fermi_level_percent": {"Ga 4p": 54, "Ga 4s": 11, "Cu 3d": 8, "the rest": 26}, "states_at_the_fermi_level_per_eV_per_atom_of_its_element": {"Cu 3d": 0.071, "Ga 4s": 0.064, "Ga 4p": 0.3}}, "ground_state": {"method": "r²SCAN", "program": "our DFT code", "energy_above_hull_meV_per_atom": 33, "magnetic_order": "none"}, "notes_on_the_results": {"notes": ["Within 1.5 eV of the Fermi level the density of states, per eV and atom and averaged over about 0.1 eV, is highest (0.32) at the lower end of that range. Within 1.5 eV of the Fermi level it is lowest (0.24) at the Fermi level."]}, "run_times": {"this_property": ["Our DFT code, r²SCAN single point with density of states (7 atoms, 11×11×11 k-mesh, 19×19×19 k-mesh for the density of states): 63 s on 16 vCPUs (AMD EPYC)."]}}